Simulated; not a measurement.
{"formula": "NdZnPO", "space_group": "R-3m", "property": "lattice thermal conductivity", "of": {"temperature_K": 300}, "method": {"name": "the phonons' Boltzmann equation with three-phonon, four-phonon and isotope scattering, and wave-like tunnelling between branches, on forces from r²SCAN", "program": "Our DFT code, phono3py 4.13 and FourPhonon 1.3, with our own scripts for the force constants", "known_error": "In our test of r²SCAN near 300 K on 44 crystals that are bonded in three dimensions, it lay typically 13% above single crystals' measured values and 50% above polycrystals', and one in ten was off by a factor of 2."}, "notes": ["The crystal is taken as perfectly ordered, and any mixing of its elements on one kind of site, as in a solid solution, would usually lower the conductivity, and greatly if their masses differ widely.", "The conductivity is a mean over directions, for the perfect lattice as it is at 0 K, whether or not that survives to this temperature.", "The force constants were fitted to the forces in 108 randomly displaced supercells, with Born charges found by perturbation theory in our DFT code with r²SCAN.", "The strongest bonds set the cubic forces' share, which says little of a loosely held atom.", "The carriers' medians are weighted by the heat that each mode carries, and that of the free path needn't be the product of the other two. These medians follow whichever modes still carry the heat, so more scattering can raise them.", "Branches are counted from the lowest at each wavevector.", "The phonons' mesh has 1,521 wavevectors, and a listed mode's share of the heat is that of all its equivalent wavevectors together. The modes nearest Γ also stand for the longer waves that the mesh misses, so their shares, and those of the lowest frequencies, depend on the mesh.", "Tunnelling between branches is in the conductivity, and is left out of the shares of the heat and of the medians.", "The grains' walls are taken to scatter every phonon. The values by axis within one grain include tunnelling.", "The 4f levels of Nd, which scatter phonons and hold heat in a real crystal, are left out.", "Wavevectors q are in the reciprocal axes of the conventional cell.", "Our tests of these vibrations against measurement had no crystal with a partly filled 4f shell in the core.", "The remaining notes are on the crystal's structure and ground state.", "Nd is calculated as trivalent, with its 4f electrons held in the core, so their moment and levels are left out. Its PAW file is pslibrary's, regenerated with an added f projector that was set by agreement with VASP.", "The gap in r²SCAN is typically 20 to 30% too narrow, by our tests."], "caution": "The crystal's structure or ground state is in some doubt; see the notes after the results.", "structure": {"cell": {"a": 3.979, "c": 31.129}, "sites": [["Nd", "6c", 0, 0, 0.1186], ["Zn", "6c", 0, 0, 0.3039], ["P", "6c", 0, 0, 0.3853], ["O", "6c", 0, 0, 0.1949]], "relaxed_in": "r²SCAN", "starting_structure": "a calculated one from the Materials Project"}, "values": {"conductivity_W_per_m_K": 9.6, "conductivity_by_axis_W_per_m_K": {"a": 11, "b": 11, "c": 6.2}, "isotopically_pure_conductivity_W_per_m_K": 9.9, "conductivity_in_100_nm_grains_W_per_m_K": 5.1, "conductivity_by_axis_within_one_100_nm_grain_W_per_m_K": {"a": 6.2, "b": 6.2, "c": 2.7}, "frequency_below_which_heat_is_carried_in_100_nm_grains_cm-1": {"50%": 79, "90%": 141}, "percent_of_heat_by_the_lowest_three_branches_in_100_nm_grains": 63, "lattice_thermal_diffusivity_mm2_per_s": 4.6, "isochoric_heat_capacity_MJ_per_m3_K": 2.06, "heat_carriers": {"median_free_path_nm": 88, "median_speed_km_per_s": 2.8, "median_lifetime_ps": 28, "percent_of_heat_capacity_that_carries_half_the_heat": 0.78}, "frequency_below_which_heat_is_carried_cm-1": {"50%": 52, "90%": 117}, "percent_of_heat_by_frequency_cm-1": {"0 to 20": 6, "20 to 40": 21, "40 to 60": 28, "60 to 80": 16, "80 to 100": 13, "100 to 120": 6, "120 to 140": 4, "140 to 160": 2, "over 160": 3}, "percent_of_heat_by_branch": {"1": 28, "2": 24, "3": 26, "4": 4, "5": 4, "6": 2, "7 to 24": 12}, "modes_that_carry_the_most_heat": [{"branch": 3, "at": "q = (1/13, 0, 0)", "equivalent_wavevectors": 6, "frequency_cm-1": 41, "speed_km_per_s": 5.5, "lifetime_ps": 65, "percent_of_heat": 5.1}, {"branch": 3, "at": "q = (0, 1/13, 1/3)", "equivalent_wavevectors": 6, "frequency_cm-1": 44, "speed_km_per_s": 5.3, "lifetime_ps": 77, "percent_of_heat": 4.8}, {"branch": 1, "at": "q = (1/13, 0, 1/3)", "equivalent_wavevectors": 6, "frequency_cm-1": 24, "speed_km_per_s": 2.8, "lifetime_ps": 190, "percent_of_heat": 3.4}, {"branch": 2, "at": "q = (1/13, 0, 0)", "equivalent_wavevectors": 6, "frequency_cm-1": 22, "speed_km_per_s": 2.9, "lifetime_ps": 130, "percent_of_heat": 2.9}, {"branch": 3, "at": "q = (0, 0, 1/3)", "equivalent_wavevectors": 2, "frequency_cm-1": 20, "speed_km_per_s": 5.5, "lifetime_ps": 250, "percent_of_heat": 2.7}, {"branch": 3, "at": "q = (1/13, 0, 1/3)", "equivalent_wavevectors": 6, "frequency_cm-1": 44, "speed_km_per_s": 5.2, "lifetime_ps": 39, "percent_of_heat": 2.3}, {"branch": 1, "at": "q = (1/13, 0, 0)", "equivalent_wavevectors": 6, "frequency_cm-1": 22, "speed_km_per_s": 3.0, "lifetime_ps": 92, "percent_of_heat": 2.1}, {"branch": 2, "at": "q = (1/13, 0, 1/3)", "equivalent_wavevectors": 6, "frequency_cm-1": 26, "speed_km_per_s": 3.1, "lifetime_ps": 100, "percent_of_heat": 2.1}], "heat_capacity_weighted_anharmonic_linewidth_percent_of_frequency": 1.8, "cubic_forces_at_classical_thermal_displacements_percent_of_harmonic": 18, "four_phonon_percent_of_heat_carrying_phonons_scattering": 6, "tunnelling_percent_of_conductivity": 1}, "ground_state": {"method": "r²SCAN", "program": "our DFT code", "energy_above_hull_meV_per_atom": 0, "magnetic_order_without_4f_moments": "none"}, "notes_on_the_results": {"notes": ["The conductivity would be 7% higher without four-phonon scattering, and 2% lower in the relaxation-time approximation.", "Our own correction for the longest sound waves, which phono3py's mesh samples poorly, gives 11% of the conductivity.", "By the fitted force constants, the lowest optical mode at Γ is 76 cm⁻¹, moving the atoms mostly perpendicular to c, with 50% of its kinetic energy on Zn, 29% on Nd and 20% on P; and the lowest mode of the waves that double the cell, at q = (0, 0, 3/2), is 36 cm⁻¹, moving the atoms mostly perpendicular to c, with 73% of its kinetic energy on Nd and 13% on Zn. Under 40 cm⁻¹ the fit can be off by tens of cm⁻¹, and can hide a weak instability. A mode can be low because its atoms are heavy, so these shares needn't show which atom is held most loosely.", "A separate calculation of its harmonic spectrum, by frozen waves, found no imaginary mode at its own wavevectors.", "The remaining notes are on the crystal's structure and ground state.", "Learned potentials relaxed some other structures of this formula and put them higher, and DFT didn't calculate them, so one may still be lower."]}, "run_times": {"this_property": ["Drawing of randomly displaced supercells: 1 s on 4 vCPUs (Intel Xeon).", "Our DFT code, r²SCAN single point, 76 runs: from 15 s (24 atoms, 16 k-points) to 28 s (32 atoms, 12 k-points) on 4 vCPUs (AMD EPYC), summing to 29 min.", "Our DFT code, r²SCAN single point, 36 runs: from 9 s (40 atoms, 12 k-points) to 26 s (40 atoms, 36 k-points) on 16 vCPUs (AMD EPYC), summing to 7.3 min.", "Our DFT code, r²SCAN DFPT permittivity and Born charges with their ground state (8 atoms, 98 k-points, 768-point k-mesh for the field's response in a reduced basis, 2,592-point k-mesh for the sum of the electric susceptibility): 11 min on 4 vCPUs (AMD EPYC).", "phono3py and FourPhonon, phonon Boltzmann transport with three-phonon scattering and randomly sampled four-phonon processes, after a fit of force constants to given forces (8 atoms, 1,521 three-phonon q-points): 4.0 min on 16 vCPUs (AMD EPYC).", "Together these used 5.7 vCPU-hours."]}}